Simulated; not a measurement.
{"formula": "FeMoCl6", "space_group": "P-31c", "property": "relaxed structure and formation energy", "method": {"name": "r²SCAN+U+rVV10 (U = 2.5 eV on Fe and 2.7 eV on Mo)", "program": "dft", "known_error": "On oxides and halides with a U in our tests, it missed measured formation enthalpies by 0.03 eV per atom and volumes by 2% on average. Its competing phases and elements may have used any of our builds. Put on one zero, their energies agreed within 0.13 meV per atom in nine of ten, but about one magnetic run in fifty ended in another state."}, "notes": ["A learned potential took the relaxation's first steps, and DFT finished it. No distortion of lower symmetry was looked for, except any that an order of spins or orbitals brings, so the crystal may be unstable against one.", "The hull is built from a list of measured and predicted phases of these elements, in the same method. Most of those were relaxed by a learned potential and then loosely by DFT, which in a few left the potential's cell as it was.", "The energies of the metals with a U, and of O₂, F₂ and Cl₂, each have a shift that is fitted to measured formation enthalpies.", "Through its 6 Cl, Fe shares edges with 3 Mo. Through its 6 Cl, Mo shares edges with 3 Fe.", "The formation energy is relative to Fe's fitted energy, Mo's fitted energy and Cl₂'s fitted energy.", "r²SCAN+U+rVV10 can choose the wrong magnetic order, or give one to a crystal that really has none."], "caution": "Some of these results are doubtful; see the notes after them.", "values": {"formation_energy_eV_per_atom": -1.185, "energy_above_hull_meV_per_atom": 0, "band_gap_eV": 1.79, "gap_is_direct": false, "least_direct_gap_eV": 1.8, "density_g_per_cm3": 3.18, "volume_Å3_per_atom": 23.79, "magnetic_order": "antiferromagnetic", "kind_of_order_is_decided_in_this_method": false, "net_moment_μB_per_formula_unit": 0.0, "dimensions_of_bonding": 2, "is_polar": false, "nearest_neighbours_Å": {"Fe–Cl": 2.4, "Mo–Cl": 2.46}, "neighbours": {"Fe": "6 Cl at 2.40 Å [FeCl₆ octahedron]", "Mo": "6 Cl at 2.46 Å [MoCl₆ octahedron, angles 85 to 92°]", "Cl": "1 Fe at 2.40 Å and 1 Mo at 2.46 Å (Fe–Cl–Mo 94°)"}, "shortest_distances_of_other_pairs_Å": {"Fe–Mo": 3.56}, "lowest_mixture_of_other_formulas": [{"formula": "FeCl3", "space_group": "R-3", "share_of_atoms": 0.5, "formation_energy_eV_per_atom": -1.054, "structure_is_from": "the Materials Project"}, {"formula": "MoCl3", "space_group": "C2/m", "share_of_atoms": 0.5, "formation_energy_eV_per_atom": -1.308, "structure_is_from": "the Materials Project"}], "energy_above_that_mixture_meV_per_atom": -4}, "structure": {"cell": {"a": 6.159, "c": 11.587}, "sites": [["Fe", "2a", 0, 0, 0.25], ["Mo", "2c", "1/3", "2/3", 0.25], ["Cl", "12i", 0.0123, 0.3251, 0.1314]], "relaxed_in": "r²SCAN+U+rVV10 (U = 2.5 eV on Fe and 2.7 eV on Mo)", "before_relaxation": {"source": "a calculated one from the Open Quantum Materials Database", "space_group": "P-31c", "cell": {"a": 6.211, "c": 11.816}, "sites": [["Fe", "2a", 0, 0, 0.25], ["Mo", "2c", "1/3", "2/3", 0.25], ["Cl", "12i", 0.0252, 0.3365, 0.1332]]}}, "notes_on_the_results": {"notes": ["The strongest bonds, judged by their lengths, form layers, and the shortest contact between those is Cl–Cl at 3.62 Å.", "Another structure of this formula, one from our own calculations in space group Cc, is level with the crystal, and has nearly the same volume.", "The relaxed crystal is itself among the listed phases, one from OQMD.", "The magnetic order is undecided, since the lowest states are too close to rank with confidence.", "The gap depends on the order: in r²SCAN+U+rVV10 and on the same k-points, another state, with a net moment of 2.0 μB per formula unit, has a gap that is 0.12 eV narrower.", "Occupations of the d shells' natural orbitals, out of 1 for each spin, with U = 2.5 eV on Fe and 2.7 eV on Mo: Fe, majority 1.00 × 5 and minority 0.34 × 2, 0.08 × 3; Mo, majority 0.98 × 3, 0.36 × 2 and minority 0.29 × 2, 0.10 × 2, 0.09.", "The band gap is indirect, from M to a point near k = (0.65, −0.33, 0.39). The least direct gap lies at M. Here k is in the reciprocal axes of the conventional cell.", "The gap in r²SCAN+U+rVV10 may be too narrow, but a U on Mo or W can also open a gap in a crystal that is really a metal."]}, "run_times": {"relaxation_and_ground_state": ["The learned potential PET-OMat, first guess at the structure, which DFT may not use (16 atoms): 9 s on 4 vCPUs (Intel Xeon).", "r²SCAN+U+rVV10 single point, 9 runs (16 atoms, 32 k-points): from 7 s (light settings) to 14 s (spin-polarised, light settings) on 4 vCPUs (AMD EPYC), summing to 1.7 min.", "r²SCAN+U+rVV10 single point, 8 runs (32 atoms, 16 k-points, spin-polarised, light settings): 7 to 26 s each on 16 vCPUs, summing to 1.9 min.", "r²SCAN+U+rVV10 relaxation, 7 runs (16 atoms, spin-polarised): from 6 s (32 k-points, 2 steps) to 16 s (32 k-points, 6 steps) on 16 vCPUs, summing to 86 s.", "r²SCAN+U+rVV10 single point with band energies, 2 runs (16 atoms, 144 k-points, spin-polarised): 17 s (bands at 39 k-points) and 23 s (bands at 35 k-points) on 16 vCPUs (AMD EPYC).", "Together these used 72 vCPU-minutes."]}}